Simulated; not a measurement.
{"formula": "La4CrOS6", "space_group": "Cm", "property": "relaxed structure and formation energy", "method": {"name": "r²SCAN", "program": "dft", "known_error": "On compounds other than oxides and halides in our tests, it missed measured formation enthalpies by 0.06 eV per atom and volumes by 1.6% on average. Its competing phases and elements may have used any of our builds. Put on one zero, their energies agreed within 0.13 meV per atom in nine of ten, but about one magnetic run in fifty ended in another state."}, "notes": ["A learned potential took the relaxation's first steps, and DFT finished it. No distortion of lower symmetry was looked for, except any that an order of spins or orbitals brings, so the crystal may be unstable against one.", "The hull is built from a list of measured and predicted phases of these elements, in the same method. Most of those were relaxed by a learned potential and then loosely by DFT, which in a few left the potential's cell as it was.", "In our tests the cohesive energies of 22 transition metals missed by 0.4 eV per atom on average, and a compound carries its elements' errors in proportion.", "A label such as La1 counts that element's sites, in the structure's order.", "Our list of phases has no other structure of this formula, so none was compared.", "r²SCAN can choose the wrong magnetic order, or give one to a crystal that really has none.", "r²SCAN puts the magnetic metals Cr, Fe and Co too low in energy beside many of their compounds, so this crystal's energy above the hull may be too high."], "caution": "Some of these results are doubtful; see the notes after them.", "structure": {"cell": {"a": 16.505, "b": 9.488, "c": 6.832, "beta": 92.08}, "sites": [["La", "2a", 0, 0, 0], ["La", "2a", 0.1329, 0, 0.4745], ["La", "2a", 0.472, 0, 0.9757], ["La", "2a", 0.6052, 0, 0.5129], ["La", "4b", 0.2062, 0.2025, 0.0105], ["La", "4b", 0.4031, 0.2068, 0.5052], ["Cr", "2a", 0.7992, 0, 0.6716], ["Cr", "2a", 0.8016, 0, 0.1741], ["O", "2a", 0.1379, 0, 0.1301], ["O", "2a", 0.4704, 0, 0.6307], ["S", "2a", 0.2708, 0, 0.7295], ["S", "2a", 0.3356, 0, 0.2245], ["S", "2a", 0.6804, 0, 0.9321], ["S", "2a", 0.9247, 0, 0.3815], ["S", "4b", 0.0382, 0.2934, 0.2317], ["S", "4b", 0.0675, 0.2056, 0.729], ["S", "4b", 0.2436, 0.3217, 0.4196], ["S", "4b", 0.3615, 0.3225, 0.8951]], "relaxed_in": "r²SCAN", "before_relaxation": {"source": "a guess, made by putting other elements into a known structure and scaling its cell", "space_group": "P6_3mc", "cell": {"a": 9.438, "c": 6.797}, "sites": [["La", "2b", "1/3", "2/3", 0], ["La", "6c", 0.1974, 0.8026, 0.4675], ["Cr", "2a", 0, 0, 0.2848], ["O", "2b", "1/3", "2/3", 0.3468], ["S", "6c", 0.1248, 0.8752, 0.065], ["S", "6c", 0.4706, 0.5294, 0.7453]]}}, "values": {"formation_energy_eV_per_atom": -2.426, "energy_above_hull_meV_per_atom": 31, "cohesive_energy_eV_per_atom": 5.74, "band_gap_eV": 0.43, "gap_is_direct": false, "least_direct_gap_eV": 0.62, "density_g_per_cm3": 5.07, "volume_Å3_per_atom": 22.27, "magnetic_order": "ferrimagnetic", "kind_of_order_is_decided_in_this_method": true, "net_moment_μB_per_formula_unit": 0.0, "dimensions_of_bonding": 3, "is_polar": true, "nearest_neighbours_Å": {"La–O": 2.36, "Cr–S": 2.43, "La–S": 2.82}, "neighbours": {"La1": "1 O at 2.41 Å and 7 S at 2.91 to 3.25 Å", "La2": "1 O at 2.36 Å and 8 S (3 at 2.82 to 2.85 and 5 at 3.47 to 3.58 Å) [1 more S at 3.81 Å]", "La3": "1 O at 2.36 Å and 4 S (2 at 2.82, 1 at 2.87 and 1 at 3.46 Å) [5 more S at 3.59 to 3.67 Å]", "La4, La5 and La6": "1 O at 2.39 to 2.40 Å, 7 S at 2.89 to 3.35 Å and 1 Cr at 3.34 to 3.48 Å", "Cr1": "6 S at 2.47 to 2.92 Å, 3 La (1 at 3.34 and 2 at 3.48 Å) and 2 Cr at 3.40 and 3.43 Å [CrS₆ octahedron, uneven bonds, angles 78 to 101°]", "Cr2": "6 S at 2.43 to 2.75 Å, 2 Cr at 3.40 and 3.43 Å and 2 La at 3.40 Å [CrS₆ octahedron, uneven bonds, angles 75 to 101°]", "O1 and O2": "4 La at 2.36 to 2.41 Å", "S1": "5 La (1 at 2.82, 2 at 2.94 and 2 at 3.35 Å)", "S2 and S6": "5 La at 2.85 to 3.23 Å", "S3 and S7": "2 Cr at 2.55 to 2.70 Å and 4 La (3 at 2.89 to 3.08 and 1 at 3.46 to 3.58 Å)", "S4": "2 Cr at 2.43 and 2.92 Å and 4 La (3 at 2.93 and 1 at 3.47 Å)", "S5": "6 La at 2.82 to 3.57 Å", "S8": "2 Cr at 2.47 and 2.75 Å and 3 La (1 at 2.91, 1 at 2.94 and 1 at 2.98 Å)"}, "shortest_distances_of_other_pairs_Å": {"La–La": 3.84}, "lowest_mixture_of_other_formulas": [{"formula": "La10OS14", "space_group": "I4_1/acd", "share_of_atoms": 0.694, "formation_energy_eV_per_atom": -2.622, "structure_is_from": "the Materials Project"}, {"formula": "LaCrOS2", "space_group": "Pnma", "share_of_atoms": 0.278, "formation_energy_eV_per_atom": -2.289, "structure_is_from": "the Materials Project"}, {"formula": "Cr", "share_of_atoms": 0.028}], "energy_above_that_mixture_meV_per_atom": 31}, "notes_on_the_results": {"notes": ["The crystal's relaxation began in space group P6_3mc with 24 atoms in the primitive cell, and didn't keep that symmetry.", "Through its 1 O and 4 to 8 S, each La shares faces with 0 to 7 La and 0 to 1 Cr, edges with 5 to 6 La and 0 to 1 Cr, and corners with 2 to 8 La and 1 to 6 Cr. Through its 6 S, each Cr shares faces with 3 La and 2 Cr, edges with 3 La, and corners with 7 La.", "The formation energy is relative to double hcp La, antiferromagnetic bcc Cr, O₂ molecules and orthorhombic S₈.", "Its opposed Cr moments are equal, as in an antiferromagnet, and it counts as ferrimagnetic only because no symmetry relates their sites.", "Against the structure on which the magnetic orders were first compared, the lowest one's relaxation strains the crystal by up to 2.1% and shifts atoms by up to 0.18 Å.", "The band gap is indirect, from the zone-boundary point k = (0, 0, 0.5) to Γ. Both edges of the gap belong to the spin of the positive moments. The least direct gap within one spin lies at a point near k = (0.68, 0, −0.37). Here k is in the reciprocal axes of the conventional cell.", "Without a U, the gap in r²SCAN of a compound with moments on an open d shell can be several times too narrow."]}, "run_times": {"relaxation_and_ground_state": ["The learned potential PET-OMat, first guess at the structure, which DFT may not use (24 atoms): 13 s on 4 vCPUs (Intel Xeon).", "r²SCAN single point, 2 runs (24 atoms, spin-polarised): 42 s (45 k-points, light settings) and 63 s (36 k-points) on 4 vCPUs (AMD EPYC).", "r²SCAN single point, 19 runs (spin-polarised): from 17 s (24 atoms, 45 k-points, light settings) to 2.5 min (48 atoms, 48 k-points, light settings) on 16 vCPUs (AMD EPYC), summing to 18 min.", "r²SCAN relaxation, 4 runs (spin-polarised): from 68 s (24 atoms, 96 k-points, 6 steps) to 2.7 min (48 atoms, 40 k-points, 6 steps) on 16 vCPUs (AMD EPYC), summing to 8.4 min.", "r²SCAN single point with band energies, 2 runs (24 atoms, 80 k-points, spin-polarised): 1.7 min (bands at 35 k-points) and 3.6 min (bands at 105 k-points) on 16 vCPUs (AMD EPYC).", "Together these used 8.6 vCPU-hours."]}}